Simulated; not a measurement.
{"formula": "Rb2Th(AsO4)2", "space_group": "P2_1/c", "property": "Bader charges", "method": {"name": "r²SCAN, with Bader's analysis of the density", "program": "our DFT code", "known_error": "In our tests on over 100 crystals, our DFT code's and VASP's mean charges of an element differed by 0.01 e in the median, and by about 0.3 e at most, in perchlorates, where our DFT code's match a calculation with all the electrons."}, "notes": ["A Bader charge is not an oxidation state: in a salt it's usually smaller, and in an alloy it also counts how the atoms share the space.", "Our own script averages the atoms' charges, and gives any maximum of the density on a bond between two like atoms of a non-metal or metalloid to those atoms.", "The values leave out spin–orbit coupling.", "The remaining notes are on the crystal's structure and ground state.", "The gap in r²SCAN is typically 20 to 30% too narrow, by our tests."], "values": {"mean_charges_e": {"Rb": 0.88, "Th": 2.9, "As": 2.8, "O": -1.28}, "mean_basin_volumes_Å3": {"Rb": 24.3, "Th": 17.5, "As": 7.8, "O": 15.9}}, "structure": {"cell": {"a": 8.052, "b": 11.46, "c": 10.131, "beta": 116.78}, "sites": [["Rb", "4e", 0.1486, 0.1259, 0.0486], ["Rb", "4e", 0.3347, 0.1144, 0.4568], ["Th", "4e", 0.2562, 0.6388, 0.2781], ["As", "4e", 0.0651, 0.6383, 0.8519], ["As", "4e", 0.4626, 0.6325, 0.6336], ["O", "4e", 0.0357, 0.0153, 0.7404], ["O", "4e", 0.0346, 0.2408, 0.2497], ["O", "4e", 0.0654, 0.6423, 0.019], ["O", "4e", 0.2367, 0.6066, 0.5153], ["O", "4e", 0.2829, 0.652, 0.8684], ["O", "4e", 0.4319, 0.02, 0.7494], ["O", "4e", 0.4515, 0.1453, 0.9907], ["O", "4e", 0.488, 0.7422, 0.2287]], "relaxed_in": "r²SCAN", "starting_structure": "a measured one from the Crystallography Open Database"}, "ground_state": {"method": "r²SCAN", "program": "our DFT code", "energy_above_hull_meV_per_atom": 0, "magnetic_order": "none"}, "run_times": {"this_property": ["Our DFT code, r²SCAN single point with Bader charges (52 atoms, 48 k-points): 43 s on 16 vCPUs (AMD EPYC)."]}}